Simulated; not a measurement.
{"formula": "Zr2TlC", "space_group": "P6_3/mmc", "property": "relaxed structure and formation energy", "method": {"name": "r²SCAN", "program": "our DFT code", "known_error": "On alloys and other crystals with few anions or none in our tests, it missed measured formation enthalpies by 0.05 eV per atom and volumes by 1.5% on average. Its competing phases and elements may have used any of our builds. Put on one zero, their energies agreed within 0.13 meV per atom in nine of ten, but about one magnetic run in fifty ended in another state."}, "notes": ["A learned potential took the relaxation's first steps, and DFT finished it. No distortion of lower symmetry was looked for, except any that an order of spins or orbitals brings, so the crystal may be unstable against one.", "The values with spin–orbit coupling rest on a further run, with no atom moved. All the others leave it out. In our tests on six compounds, our DFT code and VASP differed by 0.01 eV per atom on average in the coupling's effect on the formation energy.", "The hull is built from a list of measured and predicted phases of these elements, in the same method. Most of those were relaxed by a learned potential and then loosely by DFT, which in a few left the potential's cell as it was.", "In our tests the cohesive energies of 22 transition metals missed by 0.4 eV per atom on average, and a compound carries its elements' errors in proportion.", "Without spin–orbit coupling, which lowers free atoms of Tl, Pb, Bi and Po, the cohesive energy is too high.", "The states at the Fermi level are averaged over about 0.1 eV.", "The formation energy is relative to ω-Zr (lower in r²SCAN than its usual form), hcp Tl and graphite.", "Our list of phases has no other structure of this formula, so none was compared."], "values": {"formation_energy_eV_per_atom": -0.754, "energy_above_hull_meV_per_atom": 0, "cohesive_energy_eV_per_atom": 6.02, "band_gap_eV": 0.0, "states_at_fermi_level_per_eV_per_atom": 0.28, "unenhanced_sommerfeld_coefficient_mJ_per_K2_per_mol_of_atoms": 0.66, "density_g_per_cm3": 8.93, "volume_Å3_per_atom": 18.55, "magnetic_order": "none", "formation_energy_with_spin_orbit_eV_per_atom": -0.777, "band_gap_with_spin_orbit_eV": 0.0, "states_at_fermi_level_with_spin_orbit_per_eV_per_atom": 0.32, "dimensions_of_bonding": 3, "is_polar": false, "nearest_neighbours_Å": {"Zr–C": 2.31, "Zr–Tl": 3.19}, "neighbours": {"Zr": "3 C at 2.31 Å, 9 Zr (3 at 3.14 and 6 at 3.38 Å) and 3 Tl at 3.19 Å", "Tl": "6 Zr at 3.19 Å and 6 Tl at 3.38 Å [anticuboctahedron]", "C": "6 Zr at 2.31 Å [CZr₆ octahedron, angles 86 to 94°]"}, "lowest_mixture_of_other_formulas": [{"formula": "Zr3TlC2", "space_group": "P6_3/mmc", "share_of_atoms": 0.75, "formation_energy_eV_per_atom": -0.866, "structure_is_from": "OQMD"}, {"formula": "ZrTl", "space_group": "P4/mmm", "share_of_atoms": 0.25, "formation_energy_eV_per_atom": -0.164, "structure_is_by_analogy": true}], "energy_above_that_mixture_meV_per_atom": -63}, "measured": ["Measured: density 9.17 g/cm³ (M2AX (211 MAX phase), theoretical density from lattice parameters)."], "structure": {"cell": {"a": 3.38, "c": 14.995}, "sites": [["Zr", "4f", "1/3", "2/3", 0.5819], ["Tl", "2c", "1/3", "2/3", 0.25], ["C", "2a", 0, 0, 0]], "relaxed_in": "r²SCAN", "before_relaxation": {"source": "a calculated one from the Materials Project", "space_group": "P6_3/mmc", "cell": {"a": 3.381, "c": 14.99}, "sites": [["Zr", "4f", "1/3", "2/3", 0.582], ["Tl", "2c", "1/3", "2/3", 0.25], ["C", "2a", 0, 0, 0]]}}, "notes_on_the_results": {"notes": ["Through its 3 C, Zr shares edges with 3 Zr, and corners with 9 Zr (Zr–C–Zr 94 to 180°). That count leaves out Tl.", "The relaxed crystal is itself among the listed phases, one from the Materials Project, and the Materials Project or the COD lists a sample in its space group.", "No lower state came from starting with parallel spins.", "Its electrons could fill whole bands, but these overlap the next by at least 1.98 eV."]}, "run_times": {"relaxation_and_ground_state": ["Our DFT code, r²SCAN single point, 5 runs (8 atoms): from 5 s (98 k-points, spin-polarised) to 18 s (363 k-points, spin-polarised, light settings) on 4 vCPUs, summing to 54 s.", "Our DFT code, r²SCAN relaxation (8 atoms, 363 k-points, 6 steps): 10 s on 4 vCPUs (AMD EPYC 9R45).", "Our DFT code, r²SCAN single point with band energies (8 atoms, 432 k-points, bands at 144 k-points): 16 s on 4 vCPUs (Intel Xeon 6975P-C).", "Our DFT code, r²SCAN single point with density of states (8 atoms, 162 k-points, 1,296-point k-mesh for the density of states): 9 s on 4 vCPUs (AMD EPYC 9R45).", "Our DFT code, r²SCAN+SOC single point with density of states (8 atoms, 162 k-points, 1,296-point k-mesh for the density of states): 28 s on 4 vCPUs (Intel Xeon 6975P-C).", "Together these used 7.8 vCPU-minutes."]}}